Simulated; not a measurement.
{"formula": "Cu5Te2S2", "space_group": "C2/m", "property": "relaxed structure and formation energy", "method": {"name": "r²SCAN", "program": "dft", "known_error": "On compounds other than oxides and halides in our tests, it missed measured formation enthalpies by 0.06 eV per atom and volumes by 1.6% on average. Its competing phases and elements may have used any of our builds. Put on one zero, their energies agreed within 0.13 meV per atom in nine of ten, but about one magnetic run in fifty ended in another state."}, "notes": ["A learned potential took the relaxation's first steps, and DFT finished it. No distortion of lower symmetry was looked for, except any that an order of spins or orbitals brings, so the crystal may be unstable against one.", "The values with spin–orbit coupling rest on a further run, with no atom moved. All the others leave it out.", "The hull is built from a list of measured and predicted phases of these elements, in the same method. Most of those were relaxed by a learned potential and then loosely by DFT, which in a few left the potential's cell as it was.", "In our tests the cohesive energies of 22 transition metals missed by 0.4 eV per atom on average, and a compound carries its elements' errors in proportion.", "The states at the Fermi level are averaged over about 0.1 eV.", "A label such as Cu1 counts that element's sites, in the structure's order.", "The formation energy is relative to fcc Cu, trigonal Te and orthorhombic S₈.", "Our list of phases has no other structure of this formula, so none was compared."], "structure": {"cell": {"a": 12.328, "b": 3.954, "c": 7.219, "beta": 93.15}, "sites": [["Cu", "2a", 0, 0, 0], ["Cu", "4i", 0.1856, 0, 0.4599], ["Cu", "4i", 0.3268, 0, 0.008], ["Te", "4i", 0.3989, 0, 0.3796], ["S", "4i", 0.1552, 0, 0.1456]], "relaxed_in": "r²SCAN", "before_relaxation": {"source": "a calculated one from the Alexandria database", "space_group": "C2/m", "cell": {"a": 12.418, "b": 3.965, "c": 7.327, "beta": 94.16}, "sites": [["Cu", "2a", 0, 0, 0], ["Cu", "4i", 0.1843, 0, 0.4571], ["Cu", "4i", 0.328, 0, 0.0103], ["Te", "4i", 0.3986, 0, 0.3803], ["S", "4i", 0.1568, 0, 0.1452]]}}, "values": {"formation_energy_eV_per_atom": -0.146, "energy_above_hull_meV_per_atom": 43, "cohesive_energy_eV_per_atom": 3.47, "band_gap_eV": 0.0, "states_at_fermi_level_per_eV_per_atom": 0.41, "unenhanced_sommerfeld_coefficient_mJ_per_K2_per_mol_of_atoms": 0.96, "density_g_per_cm3": 6.02, "volume_Å3_per_atom": 19.52, "magnetic_order": "none", "formation_energy_with_spin_orbit_eV_per_atom": -0.145, "band_gap_with_spin_orbit_eV": 0.0, "states_at_fermi_level_with_spin_orbit_per_eV_per_atom": 0.4, "dimensions_of_bonding": 3, "is_polar": false, "nearest_neighbours_Å": {"Cu–S": 2.13, "Cu–Te": 2.54}, "neighbours": {"Cu1": "2 S at 2.13 Å (180° apart) and 4 Cu at 2.91 Å", "Cu2": "1 S at 2.28 Å, 3 Te (2 at 2.54 and 1 at 2.72 Å) and 2 Cu at 2.58 Å [CuSTe₃, with angles of 84, 102, 114 and 121°]", "Cu3": "3 S (2 at 2.28 and 1 at 2.39 Å), 4 Cu (2 at 2.74 and 2 at 2.91 Å) and 1 Te at 2.78 Å", "Te": "4 Cu (2 at 2.54, 1 at 2.72 and 1 at 2.78 Å) and 1 Te at 2.96 Å", "S": "5 Cu (1 at 2.13, 3 at 2.28 and 1 at 2.39 Å)"}, "lowest_mixture_of_other_formulas": [{"formula": "Cu3S2", "space_group": "P-42_1m", "share_of_atoms": 0.556, "formation_energy_eV_per_atom": -0.267, "structure_is_by_analogy": true}, {"formula": "CuTe", "space_group": "C2/m", "share_of_atoms": 0.444, "formation_energy_eV_per_atom": -0.091, "structure_is_from": "our own calculations"}], "energy_above_that_mixture_meV_per_atom": 43}, "notes_on_the_results": {"notes": ["Through its 2 S, Cu1 shares corners with 8 Cu (Cu–S–Cu 82 to 126°). Through its 3 Te and 1 S, Cu2 shares edges with 3 Cu, and corners with 7 Cu (Cu–S/Te–Cu 102 to 126°). Through its 1 Te and 3 S, Cu3 shares edges with 3 Cu, and corners with 9 Cu (Cu–S/Te–Cu 82 to 126°).", "The CuTe in the mixture lies 12 meV per atom below a measured form, which is in space group Pmmn (COD 1526237).", "The relaxed crystal is itself among the listed phases, one from Alexandria.", "No lower state came from starting with parallel spins."]}, "run_times": {"relaxation_and_ground_state": ["The learned potential PET-MAD, first guess at the structure, which DFT may not use (9 atoms): 15 s on 4 vCPUs (Intel Xeon).", "r²SCAN single point, 2 runs (9 atoms): 13 s (200 k-points, light settings) and 15 s (48 k-points, spin-polarised) on 4 vCPUs (AMD EPYC).", "r²SCAN single point, 3 runs (9 atoms): from 7 s (200 k-points, spin-polarised, light settings) to 10 s (540 k-points) on 16 vCPUs (AMD EPYC), summing to 27 s.", "r²SCAN relaxation (9 atoms, 240 k-points, 7 steps): 14 s on 16 vCPUs (AMD EPYC).", "r²SCAN single point with band energies (9 atoms, 288 k-points, bands at 353 k-points): 14 s on 16 vCPUs (AMD EPYC).", "r²SCAN single point with density of states (9 atoms, 108 k-points, 864-point k-mesh for the density of states): 13 s on 16 vCPUs (AMD EPYC).", "r²SCAN+SOC single point with density of states (9 atoms, 108 k-points, 864-point k-mesh for the density of states): 33 s on 16 vCPUs (AMD EPYC).", "Together these used 30 vCPU-minutes."]}}